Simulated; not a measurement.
{"series": "AlH(CH3)2* → AlH(CH3)* + CH3* on Al₃Sc(111)", "what_changes": "the layer that covers the face", "about": "These values are gathered from the members' own records, and the series may have further members that aren't given here. A pair of members is compared in the methods that have both. The methods disagree on it if two put it in opposite orders, each by more than any stated margin, and it's otherwise too close to tell if one is within that margin. Signs are counted likewise. A percentage is null where the mean size is within the margin. Agreement between methods doesn't show that they're right.", "quantities": [{"quantity": "the top above the free molecule, in eV", "methods_and_checks": ["Plane-wave PAW DFT. rev-vdW-DF2 made the structures and vibrations, from starts that learned potentials proposed, and r²SCAN+rVV10, optB88-vdW and RPBE are single points on those structures. optB88-vdW is close kin to rev-vdW-DF2, so their agreement shows little. RPBE has no dispersion, so it binds large fragments too weakly, to the slab and to each other. A star marks what is adsorbed. Energies are electronic, with no zero-point energy unless they say so. PET-MAD ran with D3 dispersion. A covered cell keeps its whole layer, and no barrier to getting through that is counted. Against 15 barriers of small molecules on Ru, Rh, Ir and NiAl, derived from measurements (three are those of functionals that match molecular beams, one of them RPBE), the mean absolute error was 0.41 eV (46% of the mean size) in rev-vdW-DF2, 0.50 (55%) in r²SCAN+rVV10, 0.35 (39%) in optB88-vdW and 0.16 (18%) in RPBE. On average rev-vdW-DF2 put the 7 from the gas 0.56 eV (77%) too low, the 5 splittings on the surface 0.29 eV (31%) too low and the 3 recombinations 0.28 eV (22%) too high. In rev-vdW-DF2, 29 differences between them of over 0.2 eV (0.87 on average) were 58% off, and 86% had the right sign. So rev-vdW-DF2 missed our pass mark (0.2 eV and 25%, with differences under 50% off and 85% right in sign). RPBE met it. Trends between faces are barely tested. No measured case had a halogen, a precursor or a large ligand, or was on Mo or a silicide. That check is of clean faces. Among spectators only two values were checked, water's binding among O on Ru and CO's barrier to burning among O on Rh (with 0.44 of a layer, against the measured 0.5), and the mean absolute error was 0.18 eV (20% of the mean size) in rev-vdW-DF2, 0.33 (37%) in r²SCAN+rVV10, 0.18 (21%) in optB88-vdW and 0.27 (30%) in RPBE. These are too few for a pass."], "members": [{"member": "none", "rev-vdW-DF2": -1.17, "r²SCAN+rVV10": -1.28, "optB88-vdW": -1.17, "RPBE": -0.45}, {"member": "(MeCp)*, 5 in the cell, or 2.5 a nm² (MeCp is methylcyclopentadienyl, C6H7)", "note": "Its own record lists doubts.", "rev-vdW-DF2": -0.67, "r²SCAN+rVV10": -0.8, "optB88-vdW": -0.72, "RPBE": 0.59}, {"member": "Me-amd*, 5 in the cell, or 2.5 a nm² (Me-amd is N,N'-dimethylacetamidinate, C4H9N2)", "note": "Its own record lists doubts. ", "rev-vdW-DF2": -0.82, "r²SCAN+rVV10": -0.78, "optB88-vdW": -0.96, "RPBE": -0.23}, {"member": "acac*, 5 in the cell, or 2.5 a nm² (acac is acetylacetonate, C5H7O2)", "note": "Its own record lists doubts.", "rev-vdW-DF2": -1.01, "r²SCAN+rVV10": -0.88, "optB88-vdW": -1.06, "RPBE": -0.25}, {"member": "(Cp)*, 6 in the cell, or 3.0 a nm² (Cp is cyclopentadienyl, C5H5)", "note": "Its own record lists doubts.", "rev-vdW-DF2": -0.59, "r²SCAN+rVV10": -0.67, "optB88-vdW": -0.64, "RPBE": 0.68}, {"member": "N(CH3)2*, 5 in the cell, or 4.3 a nm²", "note": "Its own record lists doubts.", "rev-vdW-DF2": -0.16, "r²SCAN+rVV10": -0.26, "optB88-vdW": -0.16, "RPBE": 1.41}, {"member": "I*, 6 in the cell, or 5.2 a nm²", "note": "On the lowest proposed path DFT couldn't converge this step's saddle, so the barrier is only an estimate, which may be too high or too low. Its own record lists doubts.", "r²SCAN+rVV10": -0.53, "optB88-vdW": -0.33, "RPBE": 0.86}, {"member": "Br*, 10 in the cell, or 8.6 a nm²", "note": "On the lowest proposed path DFT found no saddle, and its products relaxed straight back to the reactants. The path may rise further, so the barrier is a lower bound for it. Its own record lists doubts.", "rev-vdW-DF2": 0.96, "r²SCAN+rVV10": 0.66, "optB88-vdW": 0.92, "RPBE": 1.87}, {"member": "CH3*, 10 in the cell, or 8.6 a nm²", "note": "Its own record lists doubts.", "rev-vdW-DF2": 0.92, "r²SCAN+rVV10": 0.73, "optB88-vdW": 0.93, "RPBE": 2.4}, {"member": "Cl*, 10 in the cell, or 8.6 a nm²", "note": "Its own record lists doubts.", "rev-vdW-DF2": -0.13, "r²SCAN+rVV10": -0.28, "optB88-vdW": -0.12, "RPBE": 1.3}, {"member": "Sc*, 12 in the cell, or 10.3 a nm²", "note": "Its own record lists doubts.", "rev-vdW-DF2": -2.49, "r²SCAN+rVV10": -2.63, "optB88-vdW": -2.49, "RPBE": -1.58}, {"member": "Al*, 19 in the cell, or 16.4 a nm²", "note": "Its own record lists doubts.", "rev-vdW-DF2": -1.08, "r²SCAN+rVV10": -1.21, "optB88-vdW": -1.07, "RPBE": -0.48}]}]}